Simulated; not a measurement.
{"formula": "Sc2Mg2Au3Zn", "space_group": "P-4m2", "property": "relaxed structure and formation energy", "method": {"name": "r²SCAN", "program": "our DFT code", "known_error": "On alloys and other crystals with few anions or none in our tests, it missed measured formation enthalpies by 0.05 eV per atom and volumes by 1.5% on average. Its competing phases and elements may have used any of our builds. Put on one zero, their energies agreed within 0.13 meV per atom in nine of ten, but about one magnetic run in fifty ended in another state."}, "notes": ["A learned potential took the relaxation's first steps, and DFT finished it. No distortion of lower symmetry was looked for, except any that an order of spins or orbitals brings, so the crystal may be unstable against one.", "The values with spin–orbit coupling rest on a further run, with no atom moved. All the others leave it out. In our tests on six compounds, our DFT code and VASP differed by 0.01 eV per atom on average in the coupling's effect on the formation energy.", "The hull is built from a list of measured and predicted phases of these elements, in the same method. Most of those were relaxed by a learned potential and then loosely by DFT, which in a few left the potential's cell as it was.", "In our tests the cohesive energies of 22 transition metals missed by 0.4 eV per atom on average, and a compound carries its elements' errors in proportion.", "The states at the Fermi level are averaged over about 0.1 eV.", "A label such as Au1 counts that element's sites, in the structure's order.", "The formation energy is relative to hcp Sc (ferromagnetic in r²SCAN, unlike the real metal; the moments lower that metal by about 40 meV per Sc atom), hcp Mg, fcc Au and hcp Zn.", "Our list of phases has no other structure of this formula, so none was compared."], "structure": {"cell": {"a": 4.692, "c": 6.595}, "sites": [["Sc", "2g", 0, 0.5, 0.2497], ["Mg", "2g", 0, 0.5, 0.7492], ["Au", "1a", 0, 0, 0], ["Au", "1b", 0.5, 0.5, 0], ["Au", "1c", 0.5, 0.5, 0.5], ["Zn", "1d", 0, 0, 0.5]], "relaxed_in": "r²SCAN", "before_relaxation": {"source": "a calculated one from the Open Quantum Materials Database", "space_group": "P-4m2", "cell": {"a": 4.718, "c": 6.674}, "sites": [["Sc", "2g", 0, 0.5, 0.2501], ["Mg", "2g", 0, 0.5, 0.7506], ["Au", "1a", 0, 0, 0], ["Au", "1b", 0.5, 0.5, 0], ["Au", "1c", 0.5, 0.5, 0.5], ["Zn", "1d", 0, 0, 0.5]]}}, "values": {"formation_energy_eV_per_atom": -0.673, "energy_above_hull_meV_per_atom": 2, "cohesive_energy_eV_per_atom": 3.57, "band_gap_eV": 0.0, "states_at_fermi_level_per_eV_per_atom": 0.49, "unenhanced_sommerfeld_coefficient_mJ_per_K2_per_mol_of_atoms": 1.16, "density_g_per_cm3": 9.09, "volume_Å3_per_atom": 18.15, "magnetic_order": "none", "formation_energy_with_spin_orbit_eV_per_atom": -0.693, "band_gap_with_spin_orbit_eV": 0.0, "states_at_fermi_level_with_spin_orbit_per_eV_per_atom": 0.49, "dimensions_of_bonding": 3, "is_polar": false, "nearest_neighbours_Å": {"Mg–Au": 2.86, "Mg–Zn": 2.86, "Sc–Au": 2.87}, "neighbours": {"Sc": "6 Au at 2.87 Å, 2 Zn at 2.87 Å and 6 Mg (1 at 3.29, 1 at 3.30 and 4 at 3.32 Å)", "Mg": "6 Au (2 at 2.86 and 4 at 2.87 Å), 2 Zn at 2.86 Å and 6 Sc (1 at 3.29, 1 at 3.30 and 4 at 3.32 Å)", "Au1": "4 Sc at 2.87 Å, 4 Mg at 2.87 Å, 2 Zn at 3.30 Å and 4 Au at 3.32 Å", "Au2": "4 Sc at 2.87 Å, 4 Mg at 2.87 Å and 6 Au (2 at 3.30 and 4 at 3.32 Å)", "Au3": "4 Mg at 2.86 Å, 4 Sc at 2.87 Å, 2 Au at 3.30 Å and 4 Zn at 3.32 Å", "Zn": "4 Mg at 2.86 Å, 4 Sc at 2.87 Å and 6 Au (2 at 3.30 and 4 at 3.32 Å)"}, "lowest_mixture_of_other_formulas": [{"formula": "ScMgAu2", "space_group": "Fm-3m", "share_of_atoms": 0.667, "formation_energy_eV_per_atom": -0.781, "structure_is_from": "the Materials Project"}, {"formula": "ScZn2", "space_group": "P6/mmm", "share_of_atoms": 0.188, "formation_energy_eV_per_atom": -0.407, "structure_is_by_analogy": true}, {"formula": "Mg3Au", "space_group": "P6_3cm", "share_of_atoms": 0.083, "formation_energy_eV_per_atom": -0.434, "structure_is_from": "the Materials Project"}, {"formula": "ScMgAu", "space_group": "Pnma", "share_of_atoms": 0.062, "formation_energy_eV_per_atom": -0.667, "structure_is_from": "OQMD"}], "energy_above_that_mixture_meV_per_atom": 2}, "notes_on_the_results": {"notes": ["No lower state came from starting with parallel or opposed spins."]}, "run_times": {"relaxation_and_ground_state": ["The learned potential PET-MAD, first guess at the structure, which DFT may not use (8 atoms): 16 s on 4 vCPUs (AMD EPYC).", "Our DFT code, r²SCAN single point, 10 runs: from 9 s (8 atoms, 216 k-points, spin-polarised, light settings) to 32 s (16 atoms, 128 k-points, spin-polarised, light settings) on 4 vCPUs (AMD EPYC), summing to 2.7 min.", "Our DFT code, r²SCAN single point, 2 runs (16 atoms, spin-polarised, light settings): 13 s (108 k-points) and 15 s (128 k-points) on 16 vCPUs (AMD EPYC).", "Our DFT code, r²SCAN relaxation (8 atoms, 256 k-points, 4 steps): 20 s on 4 vCPUs (AMD EPYC).", "Our DFT code, r²SCAN relaxation (8 atoms, 640 k-points, 5 steps): 13 s on 16 vCPUs (AMD EPYC).", "Our DFT code, r²SCAN single point with band energies (8 atoms, 294 k-points, bands at 157 k-points): 21 s on 4 vCPUs (AMD EPYC).", "Our DFT code, r²SCAN single point with density of states (8 atoms, 108 k-points, 864-point k-mesh for the density of states): 14 s on 4 vCPUs (AMD EPYC).", "Our DFT code, r²SCAN+SOC single point with density of states (8 atoms, 108 k-points, 864-point k-mesh for the density of states): 20 s on 16 vCPUs (AMD EPYC).", "Together these used 32 vCPU-minutes."]}}